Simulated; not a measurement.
{"property": "migration barrier of a dopant or an impurity", "host": "TiO2", "host_structure": "anatase", "guest": "Co", "defect": "interstitial Co", "charge": 3, "unpaired_electrons": 2, "choice_of_charge": "A rough first look in r²SCAN tried the charges +3, +2, +1 and 0, and set aside 0, for which it had no lowest form that held its carriers. This one was taken as the lowest of the rest over part of the gap. It needn't be the stable one at a given Fermi level.", "definition": "The highest point of the lowest path that was found on which the guest can travel without end in at least one direction, counted from the defect's lowest form (a form is a relaxed local minimum), at a fixed charge and spin. As for diffusion in equilibrium, the path needn't pass through that form, though a guest that starts there has to get out of it first. The guest may take a host atom's site while that atom stays beside it (within 3.3 Å for the lowest form, unless the path has a lower one, and about 4.7 Å on the way, or 0.3 Å more in the larger cell). It leaves out the energy to form the defect, and any trapping at others.", "method": "Plane-wave PAW DFT in our DFT code, on the host's r²SCAN lattice, with the supercell fixed and all atoms free. Forms were relaxed from many starts and joined by climbing-image elastic bands, in r²SCAN at 420 eV, in 96 sites with one mean-value k-point. The search then went on from its low forms and hops in 216 sites with one mean-value k-point. In all it took 221 relaxations and 156 bands in r²SCAN. r²SCAN's barrier is from single points on the deciding structures, at 520 eV with 2×2×2 k-points. HSE06's adds to each of those the change from r²SCAN to HSE06 in the 96-site cell, where both relaxed the forms and the bands. HSE06 had no search of its own. The number of unpaired electrons was held, and a path on which it changes could be lower. A charged cell has a uniform background, and no correction, which would nearly cancel in a barrier. There is no zero-point, thermal, spin–orbit or added dispersion term.", "known_errors": "Against measured barriers of interstitials, r²SCAN missed 13 in covalent semiconductors, mostly silicon, by 0.11 eV on average (at worst 0.75 too low); 5 of H, Li and He in TiO₂, SnO₂ and In₂O₃ by 0.42 eV on average (at worst 1.15 too low); and 10 loosely measured ones, most in nitrides, by 0.43 eV on average (at worst 1.15 too low). HSE06 did about as well. None was of a halogen or in HfO₂, ZrO₂ or Al₂O₃, and a measured barrier can include trapping or be along a harder direction. The search can miss a lower form or path. A second one, with other random starts and twice the effort, moved 3 of 97 barriers by over 0.1 eV. VASP, on the same structures, came within 0.02 eV of 18 r²SCAN barriers of closed-shell defects in hosts with a gap, on average, and 0.11 at worst.", "migration_barrier_eV": {"r2SCAN": 0.91, "HSE06": 1.01}, "r2SCAN_barrier_is_for_travel": "in all three dimensions", "directions": {"about": "These are r²SCAN's as relaxed, and those by extent count from form A. Directions and planes are in the conventional cell, and stand for their equivalents, which together may span more dimensions than one path does. All but the lowest had a lighter search, and so are upper bounds.", "r2SCAN_barriers_by_extent_of_travel_eV": {"in all three dimensions": 0.91}}, "path": {"about": "Structures and energies here are r²SCAN's as relaxed, before the final single points, and energies count from form A. A letter stands for all of a form's copies by symmetry, and a hop may be taken either way. Up to five of the lowest forms are listed, with those on the path. Other atoms than those named may lie well off their sites.", "forms": {"A": {"r2SCAN_energy_eV": 0.0, "is": "Co between the sites. Nearest to the guest are 5 O at 1.85 to 1.95 Å."}, "B": {"r2SCAN_energy_eV": 0.02, "is": "Co between the sites. Nearest to the guest are 4 O at 1.80 to 1.81 Å."}, "C": {"r2SCAN_energy_eV": 0.64, "is": "Co between the sites. Nearest to the guest are 2 O at 1.79 to 1.80 Å and 4 O at 2.01 to 2.12 Å."}, "D": {"r2SCAN_energy_eV": 1.28, "is": "Co on a site of Ti, with a displaced Ti atom 2.7 Å from it. Nearest to the guest are 6 O at 1.80 to 2.06 Å."}}, "hops": [{"hop": 1, "between": ["A", "C"], "largest_moves": "Co by 1.2 Å", "r2SCAN_energies_along_it_eV": [0.0, 0.42, 0.91, 0.76, 0.64], "is_the_highest": true, "its_moments_or_occupations_change_on_the_way": true}], "a_sequence_of_hops_that_repeats": [1, 1], "at_the_highest_saddle": "Nearest to the guest are 4 O at 1.79 to 1.87 Å."}, "other_spins_with_energies_over_this_lowest_form": [{"unpaired_electrons": 4, "lowest_form_eV": {"r2SCAN_in_the_smaller_cell": 0.42}, "top_of_its_path_eV": {"r2SCAN_in_the_smaller_cell": 1.16}}, {"unpaired_electrons": 0, "is_a_closed_shell": true, "lowest_form_eV": {"r2SCAN": 0.2, "HSE06": 0.54}, "top_of_its_path_eV": {"r2SCAN": 1.81, "HSE06": 2.18}}], "r2SCAN_as_relaxed_by_sites_in_the_supercell_eV": {"96": 0.9, "216": 0.91, "96, for the larger cell's form and saddle": 0.9}, "structures": {"about": "The cells are the host's r²SCAN ones. The atoms are those within 4.5 Å of the guest, in Å from it, as r²SCAN relaxed them. The saddle needn't lie beside the lowest form.", "space_group": "I4_1/amd (141)", "conventional_cell_ang": [[3.778, 0.0, 0.0], [0.0, 3.778, 0.0], [0.0, 0.0, 9.583]], "supercell_ang": [[0.0, 11.334, -9.583], [-11.334, 0.0, -9.583], [-11.334, 0.0, 9.583]], "lowest_form": ["Co 0.00 0.00 0.00", "O 0.00 -1.71 -0.73", "O 0.00 1.71 -0.73", "O 1.86 0.00 -0.10", "O -1.86 0.00 -0.10", "O 0.00 0.00 1.95", "Ti 1.98 0.00 1.98", "Ti -1.98 0.00 1.98", "Ti 2.02 2.01 -0.45", "Ti -2.02 2.01 -0.45", "Ti 2.02 -2.01 -0.45", "Ti -2.02 -2.01 -0.45", "O 1.97 1.89 1.52", "O -1.97 1.89 1.52", "O 1.97 -1.89 1.52", "O -1.98 -1.89 1.52", "O 0.00 0.00 -3.21", "Ti 0.00 -1.90 -2.88", "Ti 0.00 1.90 -2.88", "O 1.87 1.95 -2.40", "O 1.87 -1.95 -2.40", "O -1.88 1.95 -2.40", "O -1.88 -1.95 -2.40", "O 1.85 3.80 -0.05", "O -1.86 3.80 -0.05", "O 1.85 -3.80 -0.05", "O -1.86 -3.80 -0.05", "O 1.82 0.00 3.87", "O -1.83 0.00 3.87", "O 3.81 1.88 -0.84", "O -3.81 1.88 -0.84", "O 3.81 -1.89 -0.84", "O -3.81 -1.88 -0.84", "O 0.00 -3.74 2.35", "O 0.00 3.74 2.35", "Ti 0.00 0.00 4.46", "O 3.81 0.00 2.36", "O -3.82 0.00 2.36"], "highest_saddle": ["Co 0.00 0.00 0.00", "O 0.00 1.32 -1.20", "O 0.00 -0.58 1.72", "O -1.74 -0.48 -0.48", "O 1.74 -0.48 -0.48", "O -1.87 1.36 1.09", "O 1.87 1.36 1.09", "Ti -2.06 -0.55 1.61", "Ti 2.06 -0.55 1.61", "Ti -2.06 1.51 -0.92", "Ti 2.06 1.51 -0.92", "O 0.00 -2.41 -1.25", "Ti 1.92 -2.49 -0.88", "Ti -1.91 -2.49 -0.88", "O -1.99 -2.39 1.10", "O 1.99 -2.39 1.10", "Ti 0.00 1.39 -3.32", "O 0.00 -0.51 -3.64", "O -1.89 1.43 -2.84", "O 1.90 1.43 -2.84", "O 0.00 3.25 1.92", "O -1.92 3.29 -0.48", "O 1.93 3.29 -0.48", "O -1.87 -0.52 3.48", "O 1.87 -0.52 3.48", "Ti 0.00 -0.51 3.99", "Ti 0.00 -2.41 -3.24", "Ti -1.89 3.27 1.55", "Ti 1.89 3.27 1.55", "O 1.89 -2.43 -2.85", "O -1.89 -2.43 -2.85", "O -3.83 1.33 -1.26", "O 3.84 1.33 -1.26", "O -3.84 -0.48 1.94", "O 3.85 -0.48 1.94"]}, "warnings_in_any_run_including_those_set_aside": {"cutoff_below_recommended": "The cutoff of 420 eV is below the recommended 500 eV.", "changed_orbitals": "An atom's p, d or f electrons moved to other orbitals or atoms between two SCF runs.", "changed_spin": "The magnetic moment of an atom or the cell changed by 0.7 Bohr magnetons between two SCF runs.", "lost_moment": "An atom or the cell lost its initial magnetic moment.", "neb_electronic_states": "The barrier may be based on energies from two different electronic states.", "neb_end_point": "The first end point is at least 0.428 eV higher than another geometry on the same side of the energy maximum, so the barrier from this end point is underestimated."}, "run_times": ["a first look at one charge, with several r²SCAN relaxations side by side, in our DFT code (97 atoms): 647 s on 16 vCPUs (AMD EPYC).", "a stretch of the search, which is many r²SCAN relaxations and elastic bands, in our DFT code, 12 runs (97 to 217 atoms): 744 to 7,041 s each on 16 vCPUs (AMD EPYC).", "r²SCAN single point, in our DFT code, 12 runs (97 atoms): 15 to 47 s each on 16 vCPUs (AMD EPYC, Intel Xeon).", "r²SCAN single point, at the higher cutoff and on the finer mesh, in our DFT code, 6 runs (217 atoms): 237 to 461 s each on 16 vCPUs (AMD EPYC).", "relaxations in r²SCAN and then in HSE06, in our DFT code, 4 runs (97 atoms): 96 to 375 s each on 16 vCPUs (AMD EPYC).", "elastic bands in r²SCAN and then in HSE06, with their ends' relaxations, in our DFT code, 2 runs (97 atoms): 833 to 1,973 s each on 16 vCPUs (AMD EPYC).", "HSE06 single point, in our DFT code, 2 runs (97 atoms): 60 to 250 s each on 16 vCPUs (AMD EPYC).", "r²SCAN single points that test a closed shell against spin-polarised states, in our DFT code (217 atoms): 855 s on 16 vCPUs (AMD EPYC).", "r²SCAN and HSE06 single points that test a closed shell against spin-polarised states, in our DFT code, 2 runs (97 atoms): 633 to 676 s each on 16 vCPUs (AMD EPYC)."]}